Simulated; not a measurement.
{"formula": "AgAu3S2", "space_group": "R-3m", "property": "effective masses", "method": {"name": "r²SCAN+rVV10 without spin–orbit coupling or phonons, as the bare bands' conductivity masses, averaged over each edge's carriers at 300 K", "program": "The DFT code and BoltzTraP2 26.3.1", "known_error": "In our tests against HSE06 with spin–orbit coupling, r²SCAN's mean masses were 8% off for the electrons of 12 semiconductors and 13% off for the holes of nine, which were mostly too light."}, "notes": ["A carrier's mass is the harmonic mean over directions.", "The distance to the next band is the least at one k-point, among the states within 0.1 eV of the edge.", "Spin–orbit coupling on its heavy atoms can change the masses markedly.", "Spin–orbit coupling splits a degenerate valence top, and can make the holes' density-of-states mass lighter.", "Coordinates of k are in the reciprocal axes of the conventional cell.", "The remaining notes are on the crystal's structure and ground state.", "r²SCAN+rVV10 puts Cu's and Ag's filled d levels too high, so such a compound's gap is typically 0.6 to 1.1 eV too narrow, and can close.", "With spin–orbit coupling a gap in r²SCAN+rVV10 is usually too narrow, so it needn't be nearer the real one than the gap without."], "caution": "The crystal's structure or ground state is in some doubt; see the notes after the results.", "structure": {"cell": {"a": 6.432, "c": 11.387}, "sites": [["Ag", "3a", 0, 0, 0], ["Au", "9e", 0.5, 0, 0], ["S", "6c", 0, 0, 0.2143]], "relaxed_in": "r²SCAN+rVV10", "starting_structure": "a calculated one, made by putting other elements into a structure from the Materials Project or the Crystallography Open Database and relaxing it with the learned potential PET-OMat"}, "values": {"electron_mass_mₑ": 0.41, "electron_masses_by_direction_mₑ": {"in the ab plane": 0.4, "along c": 0.45}, "electron_density_of_states_mass_mₑ": 1.2, "effective_density_of_conduction_states_at_300_K_per_cm3": 3.2e+19, "conduction_bottom_at": "near k = (0, 0.1, 0.11)", "distance_to_the_next_conduction_band_eV": 0.0, "hole_mass_mₑ": 0.98, "hole_masses_by_direction_mₑ": {"in the ab plane": 0.87, "along c": 1.3}, "hole_density_of_states_mass_mₑ": 2.3, "effective_density_of_valence_states_at_300_K_per_cm3": 8.5e+19, "valence_top_at": "Γ", "distance_to_the_next_valence_band_eV": 0.0}, "ground_state": {"method": "r²SCAN+rVV10", "program": "dft", "energy_above_hull_meV_per_atom": 34, "magnetic_order": "none"}, "notes_on_the_results": {"notes": ["Two bands meet at the valence top.", "The remaining notes are on the crystal's structure and ground state.", "The crystal's relaxation moved far from the starting structure."]}, "run_times": {"this_property": ["r²SCAN+rVV10 single point with band energies, 2 runs (6 atoms, 72 k-points): 8 s (bands at 1 k-point) and 9 s (bands at 50 k-points) on 4 vCPUs (AMD EPYC).", "r²SCAN+rVV10 single point with band energies, 5 runs (6 atoms, 72 k-points): from 6 s (bands at 250 k-points) to 13 s (bands at 267 k-points) on 16 vCPUs (AMD EPYC), summing to 50 s.", "BoltzTraP2, band interpolation and Boltzmann transport (6 atoms, 5 bands, 791 irreducible k-points): 29 s on 4 vCPUs (Intel Xeon).", "Together these used 16 vCPU-minutes."]}}